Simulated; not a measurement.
{"formula": "NdNiO2", "space_group": "P4/mmm", "property": "magnetic ordering temperature, exchange couplings and magnons", "method": {"name": "r²SCAN linear response, with a classical Monte Carlo", "program": "Our DFT code and UppASD 6.0.2"}, "notes": ["The spins are turned slightly, with all the electrons free to relax, and the energy is mapped on E = −Σ J e·e over pairs of unit vectors, so a positive J favours parallel spins.", "The response leaves out the U with which the crystal was relaxed.", "The Curie–Weiss temperature is much rougher than an ordering temperature, and can have the wrong sign where couplings compete.", "A coupling's neighbours are the number of such pairs that an atom of its first site has, on average.", "The remaining notes are on the crystal's structure and ground state.", "Nd is calculated as trivalent, with its 4f electrons held in the core, so their moment and levels are left out. Its PAW file is pslibrary's, regenerated with an added f projector that was set by agreement with VASP.", "r²SCAN+U can choose the wrong magnetic order, or give one to a crystal that really has none."], "caution": "Some of these results are doubtful; see the notes after them.", "structure": {"cell": {"a": 3.948, "c": 3.251}, "sites": [["Nd", "1a", 0, 0, 0], ["Ni", "1d", 0.5, 0.5, 0.5], ["O", "2e", 0, 0.5, 0.5]], "relaxed_in": "r²SCAN+U (U = 2.4 eV on Ni)", "starting_structure": "a measured one from the Crystallography Open Database"}, "values": {"neel_temperature_without_4f_moments_K": 315, "mean_field_temperature_without_4f_moments_K": 420, "curie_weiss_temperature_without_4f_moments_K": -240, "model_keeps_the_order": true, "magnon_bandwidth_meV": 254, "fastest_magnon_speed_km_per_s": 81, "mean_spins_with_what_they_induce_μB": {"Ni": 0.99}, "chief_couplings": [{"pair": "Ni–Ni", "distance_Å": 3.25, "neighbours": 2, "spins": "parallel", "J_meV": 5.0}, {"pair": "Ni–Ni", "distance_Å": 3.95, "neighbours": 4, "spins": "opposed", "J_meV": -20.9}, {"pair": "Ni–Ni", "distance_Å": 6.5, "neighbours": 2, "spins": "parallel", "J_meV": 8.4}]}, "measured": ["Measurements find no magnetic order, down to 1.7 K, by neutron diffraction, on a powder (quoted by Liu et al., arXiv:1912.01332, 2019). The calculation holds the 4f electrons of Nd in the core, and so leaves out their moments."], "ground_state": {"method": "r²SCAN+U", "program": "our DFT code", "energy_above_hull_meV_per_atom": 254, "magnetic_order_without_4f_moments": "antiferromagnetic"}, "notes_on_the_results": {"notes": ["An oxide or a halide without a gap is often a false metal, whose couplings can be far from the real crystal's.", "In this calculation it is a metal. The 4f spins of Nd are left out, since those electrons are held in the core. So these results are for the other spins alone. In the real crystal the 4f spins couple to those, which can change the order, its temperature and its magnons, most where the other spins' own couplings are weak.", "All of one atom's couplings add up to: Ni +108 meV. In such a sum each counts as positive where it favours this order. The model fades them out between 12 and 24 Å, and each sum is of the faded ones, though the chief couplings are given whole. In the model, parallel spins lie 85 meV per spin above this order, with the structure held.", "In the model this order is stable against every small turn, so no spiral, canting or other order lies lower.", "Moments this small change their size as they turn, which the model leaves out, so the temperatures may be wrong by a factor of two or more.", "The magnons are from linear spin-wave theory without anisotropy. The higher magnons would be broadened by the electrons' spin flips. The model holds these small moments at a fixed size, so its magnons may be far off.", "The response is on a k-mesh of 1,024 points, with a smearing of 0.1 eV.", "A metal's distant couplings converge slowly. In our test on 142 metals of up to 16 atoms, by the force theorem, a k-mesh 1.5 times as fine, with the couplings faded out by 36 Å, changed the mean-field temperature by a median 1%. It changed those stiffnesses and magnon speeds that we would give as values by a median 3%, and one in ten by over 14%, and it reversed the order's stability against small turns in 9 of the metals.", "The remaining notes are on the crystal's structure and ground state.", "The lowest calculated mixture of competing phases rests on the fitted energy of Ni, with which that metal's compounds are usually off by 0.1 eV for each of its atoms, and seldom by over 0.3. Alloys and other metal-rich compounds of Ni are left out in r²SCAN+U, and one of them might lower the mixture.", "The crystal comes out as a metal with its U, which suits insulators: a U favours moments, and an order of charges or orbitals that would open a gap can be missed."]}, "run_times": {"this_property": ["Our DFT code, r²SCAN single point (8 atoms, 144 k-points, spin-polarised, light settings): 10 s on 4 vCPUs (AMD EPYC).", "Our DFT code, r²SCAN single point with exchange couplings (8 atoms, 1,024 k-points, spin-polarised): 5.0 min on 8 vCPUs (Intel Xeon).", "UppASD, classical Heisenberg Monte Carlo temperature scan with the model's ground state and spin waves (2 spins and 1,158 couplings per cell, supercells of some thousands of spins): 7.2 min on 2 vCPUs (AMD EPYC).", "Together these used 55 vCPU-minutes."]}}